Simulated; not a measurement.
{"formula": "CaAl2O4", "space_group": "P2_1/m", "property": "point defect", "of": {"defect": "Ca on Al's site", "site": ["Al", "2e", 0.3464, 0.25, 0.8712]}, "method": {"name": "HSE06 supercell at one k-point, with the atoms held where r²SCAN left them after a search in PBEsol, and corrected for its size", "program": "VASP 6.6.1, with our DFT code for the band gap and the permittivities, and pydefect 0.10.1 for the correction", "known_error": "This sort of defect wasn't checked systematically, but donors' levels deeper than 0.1 eV were 0.3 eV from measured ones on average, and anion vacancies' 0.5 eV; it binds localised holes less deeply than our study in r²SCAN, by up to 2 eV in the widest gaps."}, "notes": ["Only the nearest neighbours are listed, so longer bonds may be left out.", "The remaining notes are on the crystal's structure and ground state.", "The gap in r²SCAN is typically 20 to 30% too narrow, by our tests."], "caution": "Some of these results are doubtful; see the notes after them.", "structure": {"cell": {"a": 5.559, "b": 3.762, "c": 7.052, "beta": 101.4}, "sites": [["Ca", "2e", 0.2312, 0.25, 0.4282], ["Al", "2e", 0.3464, 0.25, 0.8712], ["Al", "2e", 0.8442, 0.25, 0.8877], ["O", "2e", 0.0424, 0.25, 0.6969], ["O", "2e", 0.1433, 0.25, 0.0746], ["O", "2e", 0.5568, 0.25, 0.6934], ["O", "2e", 0.6421, 0.25, 0.0715]], "relaxed_in": "r²SCAN", "starting_structure": "a calculated one from the Materials Project"}, "values": {"host_band_gap_eV": 6.88, "stable_charges": [0, -1], "further_charges_may_be_stable": true, "transition_levels": [{"charges": "0/-1", "above_valence_band_eV": 0.79, "below_conduction_band_eV": 6.09}]}, "ground_state": {"method": "r²SCAN", "program": "our DFT code", "energy_above_hull_meV_per_atom": 0, "magnetic_order": "none"}, "notes_on_the_results": {"notes": ["Charges from +1 to −1 were calculated, in a supercell of 112 atoms whose images lie 11.0 Å apart. There, at one mean-value k-point, away from Γ, VASP relaxed seven defect structures with PBEsol, and then, with r²SCAN, the best at each charge that the defect held. A relaxation stops, often at its first step in the second functional, once it is predicted to gain under 4 meV more in the first or 8 meV in the second, and that gain is counted. One that runs out of steps may have up to 50 meV left. The size correction (after Kumagai and Oba) uses a static permittivity of 8.9 to 10.4 by axis. Of two sites it is on the one that is lowest at a charge of −1, by 1.07 eV in PBEsol. Its other charges were started only there, and on another site its levels may differ.", "VASP then ran HSE06 on three of the defect's structures and on the perfect cell, with the atoms held. Those are the states that were stable in r²SCAN or might become so, and the hybrid hasn't tested any other charge. The valence-band top is the perfect cell's highest level, moved by r²SCAN's step from its k-point to the true top, and the gap of 6.9 eV is HSE06's by our DFT code.", "As the Fermi level rises through the gap, the defect's charge goes from 0 to −1. (0/−1) lies 0.79 eV above the valence-band top and 6.09 eV below the conduction-band bottom. No positive state was found to be stable in the gap (but no starting structure put a second hole into the first one's distortion).", "Counting from the valence-band top, the study from r²SCAN's energies, in the same gap, has (0/−1) at 1.61 eV. That study's energy at a charge of 0 isn't plain r²SCAN's, whose self-interaction tends to spread a carrier. The trapped hole's energy is taken from its orbital, as calculated in the same structure without that carrier.", "At a charge of −1, it has 6 O at 2.13 to 2.27 Å, where Al had 6 O at 1.88 to 1.99 Å. At a charge of 0, with one unpaired electron and 72% of the atoms' spin on one O, it has 6 O at 2.10 to 2.33 Å, where Al had 6 O at 1.88 to 1.99 Å.", "With self-interaction taken out, the study in r²SCAN traps a hole 1.61 eV from the valence-band top, at a charge of 0. Methods can differ by half an eV or more on such a carrier, even on one structure.", "HSE06 often makes so wide a gap too narrow, by a few tenths of an eV or, in the widest, by over 2 eV, so levels may lie further from one edge or both than is given, and one just inside the true gap may be missed."]}, "run_times": {"this_property": ["Our DFT code, r²SCAN single point (14 atoms, 60 k-points): 4 s on 4 vCPUs (AMD EPYC).", "Our DFT code, HSE06 single point with band energies (14 atoms, 36 k-points, bands at 4 k-points): 27 s on 16 vCPUs (AMD EPYC).", "Our DFT code, r²SCAN single point with band energies (14 atoms, 128 k-points, bands at 4 k-points): 10 s on 4 vCPUs (AMD EPYC).", "Our DFT code, r²SCAN DFPT Γ-point phonons, permittivity and Born charges with their ground state (14 atoms, 60 k-points, further k-points of its own for the field's response): 17 s on 16 vCPUs (AMD EPYC).", "pydefect, finite-size charge corrections, 17 runs: 2 to 3 s each on 4 vCPUs, summing to 44 s.", "Its runs, timed or not, include those on the perfect crystal, and the semilocal search for the defect's structures."]}}